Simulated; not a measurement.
{"formula": "MnNb2O6", "space_group": "Pbcn", "property": "relaxed structure and ground state", "method": {"name": "PBE", "program": "dft", "in_general": "The crystal is relaxed with density functional theory in a plane-wave PAW code, using PBE, a GGA functional, with spin. DFT starts from a learned potential's guess (PET-MAD or PET-OMat) where that lies near the starting structure, and from the starting structure too where the guess goes far. A few collinear magnetic orders are tried wherever a moment survives, and the relaxation keeps the starting symmetry unless such an order lowers it. All this is at 0 K, for perfectly ordered crystals, without zero-point energy, spin–orbit coupling, a Hubbard U or long-range dispersion forces."}, "structure": {"cell": {"a": 14.447, "b": 5.823, "c": 5.098}, "sites": [["Mn", "4c", 0, 0.1697, 0.25], ["Nb", "8d", 0.1616, 0.3205, 0.7559], ["O", "8d", 0.0805, 0.1199, 0.9069], ["O", "8d", 0.0976, 0.3961, 0.4345], ["O", "8d", 0.2445, 0.3717, 0.0861]], "relaxed_in": "PBE", "starting_structure": "a measured one from the Crystallography Open Database", "before_relaxation": {"space_group": "Pbcn", "cell": {"a": 14.424, "b": 5.761, "c": 5.084}, "sites": [["Mn", "4c", 0, 0.1903, 0.25], ["Nb", "8d", 0.1616, 0.3206, 0.7478], ["O", "8d", 0.0846, 0.1178, 0.9014], ["O", "8d", 0.0973, 0.3976, 0.4363], ["O", "8d", 0.2445, 0.3752, 0.0819]]}}, "values": {"volume_Å3_per_atom": 11.91, "density_g_per_cm3": 5.21, "formation_energy_eV_per_atom": -2.417, "band_gap_eV": 1.57, "least_direct_gap_eV": 1.58, "magnetic_order": "antiferromagnetic", "net_spin_moment_μB_per_formula_unit": 0.0, "largest_atomic_spin_moment_μB": 4.0}, "measured": ["Measured at an unlisted temperature: a = 14.424 Å, b = 5.761 Å and c = 5.084 Å (Weitzel, Zeitschrift für Kristallographie 144, 238, 1976; COD 8103682). The relaxed volume is 1.5% larger. In the measured cell, the relaxed fractional coordinates put every atom within 0.12 Å of its measured place."], "notes_on_the_results": {"notes": ["Relaxed MnNb₂O₆: space group Pbcn, 36 atoms in the primitive cell, 11.91 Å³ per atom, 5.21 g/cm³", "Neighbours: Mn has 6 O (2 at 2.12, 2 at 2.15 and 2 at 2.20 Å) [MnO₆ octahedron, angles 80 to 104°]. Nb has 6 O at 1.82 to 2.32 Å [NbO₆ octahedron, uneven bonds, angles 76 to 105°]. O1 has 1 Nb at 1.82 Å and 2 Mn at 2.12 and 2.20 Å. O2 has 2 Nb at 1.93 and 2.10 Å and 1 Mn at 2.15 Å. O3 has 3 Nb (1 at 1.96, 1 at 2.09 and 1 at 2.32 Å). The shortest Mn–Mn distance is 3.23 Å, Nb–Nb 3.30 Å and Mn–Nb 3.55 Å.", "Formation energy: −2.417 eV per atom, from α-Mn (space group I-43m, taken as ferrimagnetic, unlike the real metal), bcc Nb (space group Im-3m) and O₂ molecules.", "Magnetism: antiferromagnetic, with no net moment. Spins are opposed in all of the Mn–Mn pairs at 3.23 Å and in all at 4.61 Å. The spins form alternating (101) layers, 2.4 Å apart. The moments within atomic spheres, whose radii are about 0.4 of each atom's shortest bond and so grow with it, are Mn ±4.00 μB.", "This is the lowest state found from 11 collinear starts. On the structure relaxed from parallel spins, rougher runs with fewer k-points give the states these energies in meV per Mn, by the share of Mn–Mn pairs that are opposed: this order (all at 3.25 Å, all at 4.58 Å, none at 5.83 Å and none at 7.71 Å), −13.1; all at 3.25 Å, all at 4.58 Å, none at 5.83 Å and half at 7.71 Å, −13.0; all at 3.25 Å, all at 4.58 Å, none at 5.83 Å and all at 7.71 Å, −12.4; all at 3.25 Å, none at 4.58 Å, all at 5.83 Å and half at 7.71 Å, −11.5; parallel, 0. With each relaxed and with the full k-points, this state lies 14.4 meV per Mn below parallel spins. The list leaves out further states, from −10.6 up.", "Band gap (PBE): 1.57 eV, indirect, from the zone-boundary point k = (0.5, 0, 0.5) to Γ. The least direct gap is 1.58 eV, at a point near k = (0, 0, 0.4). Here k is in the reciprocal axes of the conventional cell."]}, "run_times": {"this_calculation": ["The learned potential PET-OMat, first guess at the structure, which DFT may not use (36 atoms): 9 s on 4 vCPUs (AMD EPYC).", "PBE single point, 8 runs (36 atoms, spin-polarised): from 18 s to 43 s (both of those: 18 k-points, light settings) on 4 vCPUs, summing to 3.4 min.", "PBE single point, 8 runs (spin-polarised): from 14 s (72 atoms, 8 k-points, light settings) to 91 s (36 atoms, 100 k-points) on 16 vCPUs, summing to 4.4 min.", "PBE relaxation, 2 runs (36 atoms, 24 k-points, spin-polarised): 27 s (7 steps) and 1.9 min (6 steps) on 16 vCPUs (Intel Xeon).", "PBE single point with band energies, 3 runs (36 atoms, 100 k-points, spin-polarised): from 73 s (bands at 13 k-points) to 4.3 min (bands at 48 k-points) on 16 vCPUs (Intel Xeon), summing to 7.5 min.", "Together these used 4.0 vCPU-hours."]}}